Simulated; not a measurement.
{"film": "amorphous In–Ga–Zn oxide (In:Ga:Zn = 10:1:1)", "defect": "one added O", "series": "Added O atoms in amorphous In–Ga–Zn oxide (In:Ga:Zn = 10:1:1), from site to site", "method": "Plane-wave PAW DFT in our DFT code, at the one k-point (¼, ¼, ¼) and at the film's own fixed lattice. r²SCAN found the structures, with the middle of a smooth cutoff at 330 eV in the searches and then at 540 eV. HSE06, DD-PBE0 and HISS are single points at those structures, at 510 eV. DD-PBE0 has 1/ε∞ = 0.25 of exact exchange, by the film's calculated ε∞, and HISS is a double range-separated hybrid. An even number of electrons was relaxed without spin, and then tested for a lower magnetic state in r²SCAN, but in the hybrids only at a peroxide's saddles with a narrow gap. \"HSE06, relaxed\" is no single point, but has each structure converged again in HSE06. At each charge DFT relaxed starting structures about the site. Where a first round of those gave a form of the wanted sort, with an even number of electrons, a learned potential proposed more. The lowest form of that sort was taken, which needn't be the lowest in the cell. Where hops were searched, it then settled, step by step, into any lower minimum that it reaches with its charge kept, either over less than 0.2 eV or, if that minimum is no hop away, by a way no higher than its lowest hop. The film wasn't annealed about it. At −2 the added O is an oxide ion like the rest, and is taken to be the one that is left over when all O are matched to the perfect film's sites by the least movement. At 0 two O are bonded, as a peroxide. The first starts lay within about 3.5 Å of the chosen O, and were followed wherever they relaxed to. The charge −1, which has one hole within 4.2 Å of the added O, was searched from their forms. A single hole counts as trapped if two atoms have at least 0.45 of its spin in r²SCAN, by Hirshfeld's moments. r²SCAN tends to spread a hole, and to distort the film too little about it. It may find none where a hybrid would, and the hybrids' single points may bind one too weakly. That, or a missed form, would make the correlation energy U too low. So a hole was also relaxed in HSE06 directly, with the metals pushed back from one O near the defect, and the spin set there. It began from r²SCAN's lowest minimum, or from the form with no hole, and r²SCAN's starts may include its result. In \"HSE06, relaxed\", levels and comparisons between sites take the lower of the two forms, unless that hole went over 4.2 Å away. Where it's over 0.1 eV the lower, those comparisons leave out the other methods' values that involve this charge, as a film's means always do. They leave out those values in every method where HSE06's hole didn't stay at the defect, and r²SCAN's lies over 0.2 eV above one that spread or went elsewhere. A formation energy has the Fermi level at the same method's conduction edge, counts O from ½O₂ at rest, and has Kumagai and Oba's correction for a charge's images. A level (q/q′) is the Fermi level at which those charges' lowest forms tie. Unless they say otherwise, levels are counted from the same method's conduction edge in the perfect cell, with its atoms at rest, so a positive one is in the band. The valence edge is that cell's highest filled level, and a level under it means that the holes would rather be in the band. Two charges' forms may lie at different places, and what is calculated from both then includes the energy of that move. The edges are from a 2×2×2 mesh through Γ. Electrons that spread over more than a quarter of the atoms are the band's, and give no value. Atoms' charges and spins, lengths and harmonic wavenumbers are r²SCAN's, the last with all but the defect's own atoms held. A free energy adds the ideal gases, those atoms' modes and an O₂'s spin states, less the chosen O's three modes for each O of the film that those atoms include or replace, and no other change in the film's vibrations or edges. To see whether the glass itself had relaxed, each of r²SCAN's forms was undone and relaxed, which can miss a gain. A form one hop away wasn't, and may include one. It's the end of a hop that was recorded, and others may end lower. In, Ga and Zn count as bonded to O, F or N within 2.65, 2.35 and 2.5 Å, and to Cl within 0.35 more. Two anions are bonded within 2.1 Å, or 2.3 with Cl. A metal's count of O leaves out an added O₂. Its bond to O is broken or made if it passes that length by 0.15 Å on both sides. Coordinates are in Å from the middle of the defect's anions, or from the O that has most of a lone hole, as are a form's distances to the chosen site and to other forms. The film's change leaves out any atom that is added or taken out, with its bonds.", "film's_making": "The film is modelled by 7 cubic, periodic and stoichiometric cells of 177 atoms, with no surface and no hydrogen of their own. A learned potential cooled each from a melt, at 30 K/ps from 1,900 to 700 K, at no pressure. Most compositions were cooled more slowly, but those like this one then tend to crystallise. 1 more of this film's cells was dropped for beginning to crystallise. r²SCAN relaxed the cells to zero pressure, though a cube keeps a shear stress of about 1 GPa, and aged them: it put a vacancy (neutral, and +2) or a proton at each O, or a hydride beside each metal atom, relaxed, undid that and relaxed again, and kept any form that was over 0.04 eV lower with no O–O or metal–metal bond. A wider search can still find lower ones. A sputtered or ALD film isn't made so, and its structure may differ.", "known_errors": "At 30 sites of ten such defects in three compositions, r²SCAN's search was repeated with up to twice the starts and other random shakes. Of their 55 forms, 51 kept their energy within 0.05 eV. The other four differed by 0.3 to 0.5 eV (20 to 35% of r²SCAN's mean gap), two each way, so a search can miss a lower form. In cells four times as large, relaxed again in r²SCAN at the lower cutoff and with no new search, 55 formation energies moved by 0.13 eV, and 39 levels by 0.12 (root mean squares; both about 9% of that gap). Those of charged added O, of two holes and of two trapped electrons moved by up to 0.5. At the same structures, 16 r²SCAN levels differed in VASP by 0.04 eV, and 47 formation energies by 0.08 (root mean squares; 3 and 6% of that gap). From each method's conduction edge, 27 two-electron levels of added O, and of N, F or Cl in an O's place, lay on average 0.60 eV higher in r²SCAN than in the RPA with G₀W₀'s edge, and 0.42 higher in HSE06 (20 and 14% of G₀W₀'s gap). DD-PBE0's and HISS's differed from the RPA's by 2 and 4% of it (root mean squares).", "lab_check": "No energy or level of this defect in an amorphous film was compared with a measurement, so those and their trends with composition are unchecked. We found no sound measured energy of a peroxide of In, Ga or Zn. In crystals, the enthalpies of making Li₂O₂, SrO₂ and BaO₂ from their metals' oxides and O₂ were compared with measured ones, at 298 K and with r²SCAN's harmonic modes. HSE06's were too high by 0.29 eV for each added O (a root mean square; 49% of their size), which misses our bar of 0.2 eV, DD-PBE0's by 49%, HISS's by 41% and r²SCAN's by 27%. HSE06's changes between metals were off by 17% of the measured changes, within our bar of 50%. HSE06's gap of amorphous InGaZnO₄ is 21% under measured ones, and DD-PBE0's and HISS's are 8 to 9% over.", "cell": {"atoms": "In60 Ga6 Zn6 O105", "side_Å": 13.36, "film's_density_g/cm³": 6.57}, "site": "cell 4, site 117, an O that was chosen at random, apart from its cell's others", "cell's_gap_eV": {"r²SCAN": 1.03, "HSE06": 2.08, "DD-PBE0": 2.76, "HISS": 2.98, "HSE06, relaxed": 2.14}, "calculated_static_permittivity_in_the_correction": 14.6, "charges": [{"charge": "0", "starting_structures": "45", "it_is": "a peroxide ion", "bonds": ["O–O at 1.521 Å"], "its_anions": [{"atom": "O", "its_metals_(and_how_many_O_each_has)": "In at 2.29 Å (6 O), In at 2.37 Å (7 O)", "Bader_charge_e": -0.67}, {"atom": "O", "its_metals_(and_how_many_O_each_has)": "Zn at 2.07 Å (4 O), In at 2.18 Å (5 O), In at 2.30 Å (7 O)", "Bader_charge_e": -0.75}], "from_the_chosen_site_Å": 4.09, "film's_change": {"furthest_move": "In by 0.51 Å", "move_over_0.5_Å": "1 In"}, "atoms_within_3.5_Å_xyz": "O -0.28 -0.43 -0.56; O 0.28 0.43 0.56; In 1.00 -1.73 0.94; Zn -1.39 0.12 1.75; In 0.66 2.46 -0.15; In 1.01 -0.30 -2.45; O 0.24 1.82 -2.03; O -0.65 -1.57 2.24; O 2.30 -1.40 -0.86; O -1.96 2.42 -0.07; O 0.43 -3.31 -0.44; O -3.25 -0.26 1.15; In -1.92 1.92 -2.14", "its_own_atoms'_wavenumbers_cm⁻¹": [821, 470, 344, 296, 247, 163], "formation_energy_eV": {"r²SCAN": 0.91, "HSE06": 1.13, "DD-PBE0": 1.12, "HISS": 1.1, "HSE06, relaxed": 1.11}, "to_add_for_a_free_energy_eV": {"against": "0.2 bar of O₂"}}, {"charge": "−1", "starting_structures": "9, of which 3 spread the hole over many atoms", "its_anions": [{"atom": "O", "its_metals_(and_how_many_O_each_has)": "In at 2.23 Å (6 O), In at 2.26 Å (6 O), In at 2.26 Å (6 O)", "Bader_charge_e": -0.89, "spin": 0.67}], "atoms_with_at_least_0.1_of_the_hole's_spin": [{"atom": "O", "its_metals_(and_how_many_O_each_has)": "In at 2.23 Å (6 O), In at 2.26 Å (6 O), In at 2.26 Å (6 O)", "Bader_charge_e": -0.89, "spin": 0.67, "is_the_defect's_own_atom": true}, {"atom": "O", "its_metals_(and_how_many_O_each_has)": "In at 2.11 Å (5 O), In at 2.11 Å (6 O), In at 2.17 Å (6 O)", "Bader_charge_e": -1.15, "spin": 0.25, "from_the_first_Å": 2.35, "is_the_defect's_own_atom": false}], "from_the_chosen_site_Å": 6.66, "film's_change": {"furthest_move": "O by 0.25 Å"}, "atoms_within_3.5_Å_xyz": "O 0.00 0.00 0.00; In 1.81 1.17 -0.56; In -1.23 0.41 -1.85; In -0.57 -2.03 0.81; O -1.75 1.57 -0.09; O 0.52 1.53 -2.19; O 1.33 -1.74 1.70; O 0.13 -2.62 -1.09; O -2.51 -1.37 0.34; O 2.54 -0.76 -1.38; O 3.04 0.25 1.17; O 1.07 3.21 0.10; In -3.12 0.59 1.19", "formation_energy_eV": {"r²SCAN": 0.26, "HSE06": 0.49, "DD-PBE0": 0.17, "HISS": -0.07, "HSE06, relaxed": 0.45}, "of_which_the_images'_correction_in_r²SCAN_eV": 0.09, "the_hole_as_it_relaxed_in_HSE06_directly,_with_that_method's_lengths_and_spins": {"its_anions": [{"atom": "O", "its_metals_(and_how_many_O_each_has)": "In at 2.23 Å (6 O), In at 2.27 Å (6 O), In at 2.28 Å (6 O)", "spin": 0.77}], "atoms_with_at_least_0.1_of_the_hole's_spin": [{"atom": "O", "its_metals_(and_how_many_O_each_has)": "In at 2.23 Å (6 O), In at 2.27 Å (6 O), In at 2.28 Å (6 O)", "spin": 0.77, "is_the_defect's_own_atom": true}, {"atom": "O", "its_metals_(and_how_many_O_each_has)": "In at 2.09 Å (5 O), In at 2.10 Å (6 O), In at 2.16 Å (6 O)", "spin": 0.16, "from_the_first_Å": 2.41, "is_the_defect's_own_atom": false}], "from_the_chosen_site_Å": 6.67, "from_the_other_charges'_forms_Å": {"0": 2.7, "−2": 8.6}, "film's_change": {"furthest_move": "O by 0.24 Å"}, "formation_energy_eV": {"HSE06, relaxed": 0.45}}}, {"charge": "−2", "starting_structures": "39", "it_is": "an oxide ion", "its_anions": [{"atom": "O", "its_metals_(and_how_many_O_each_has)": "In at 2.09 Å (6 O), In at 2.14 Å (6 O), In at 2.20 Å (5 O)", "Bader_charge_e": -1.27}], "from_the_chosen_site_Å": 2.19, "film's_change": {"furthest_move": "O by 0.91 Å", "move_over_0.5_Å": "2 O", "bonds_broken": "1 In–O", "bonds_made": "3 In–O"}, "atoms_within_3.5_Å_xyz": "O 0.00 0.00 0.00; In 0.06 -1.83 -1.00; In 1.39 0.80 1.41; In -1.70 0.85 -1.10; O -0.54 1.33 2.36; O -1.06 -0.58 -2.49; O 2.35 -1.50 0.77; O 1.20 1.73 -2.13; O -1.11 2.77 -0.47; O -1.65 -2.52 0.22; O -3.23 0.10 0.09; Ga 0.67 3.07 -0.98; Ga -2.83 -1.43 1.02; O 1.69 2.85 0.55; O 1.37 -1.52 -2.80", "its_own_atoms'_wavenumbers_cm⁻¹": [558, 435, 226], "formation_energy_eV": {"r²SCAN": -0.16, "HSE06": -0.16, "DD-PBE0": -0.78, "HISS": -1.07, "HSE06, relaxed": -0.25}, "of_which_the_images'_correction_in_r²SCAN_eV": 0.34, "to_add_for_a_free_energy_eV": {"against": "0.2 bar of O₂", "100 °C": 0.38}}], "between_the_charges'_forms_in_r²SCAN_Å": {"0 and −1": 2.7, "0 and −2": 6.0, "−1 and −2": 8.6}, "levels_from_the_conduction_edge_eV": {"(0/−2)": {"r²SCAN": -0.53, "HSE06": -0.65, "DD-PBE0": -0.95, "HISS": -1.09, "HSE06, relaxed": -0.68}, "(0/−1)": {"r²SCAN": -0.65, "HSE06": -0.64, "DD-PBE0": -0.95, "HISS": -1.17, "HSE06, relaxed": -0.67}, "(−1/−2)": {"r²SCAN": -0.42, "HSE06": -0.65, "DD-PBE0": -0.95, "HISS": -1.0, "HSE06, relaxed": -0.7}}, "those_levels_over_the_valence_edge_eV": {"(0/−2)": {"r²SCAN": 0.5, "HSE06": 1.43, "DD-PBE0": 1.81, "HISS": 1.89, "HSE06, relaxed": 1.46}, "(0/−1)": {"r²SCAN": 0.39, "HSE06": 1.43, "DD-PBE0": 1.81, "HISS": 1.81, "HSE06, relaxed": 1.47}, "(−1/−2)": {"r²SCAN": 0.61, "HSE06": 1.43, "DD-PBE0": 1.81, "HISS": 1.98, "HSE06, relaxed": 1.44}}, "correlation_energy_U,_the_second_electron's_level_less_the_first's_eV": {"r²SCAN": 0.22, "HSE06": -0.01, "DD-PBE0": 0.0, "HISS": 0.17, "HSE06, relaxed": -0.03}, "stablest_of_these_charges_at_the_conduction_edge,_before_any_hop": {"r²SCAN": "−2", "HSE06": "−2", "DD-PBE0": "−2", "HISS": "−2", "HSE06, relaxed": "−2"}, "those_methods_agree_on_it": true, "note_on_the_runs": "A run of rough relaxations has up to four, with the time of all and the steps of the longest.", "run_times": ["rough r²SCAN relaxations of a search, in our DFT code, 35 runs (177 to 178 atoms): 191 to 1,200 s each on 4 vCPUs (AMD EPYC, Intel Xeon).", "relaxations with a learned potential, and not DFT, 2 runs (178 atoms): 7 s each on one shared H100.", "r²SCAN relaxation and single point, in our DFT code, 3 runs (178 atoms): 312 to 917 s each on 8 vCPUs (AMD EPYC, Intel Xeon).", "single points in HSE06, DD-PBE0, HISS, with the search for lower states, in our DFT code, 3 runs (178 atoms): 43 to 111 s each on one H100.", "HSE06 relaxation and single point, in our DFT code, 4 runs (178 atoms): 32 to 70 s each on one H100.", "r²SCAN force constants by finite differences, in our DFT code, 3 runs (177 to 178 atoms): 302 to 504 s each on 8 vCPUs (AMD EPYC, Intel Xeon).", "the molecule O₂ in each method, in our DFT code (2 atoms): 82 s on one H200.", "rough r²SCAN relaxations of a search, in our DFT code (177 atoms): 9 s on one H200.", "r²SCAN relaxation and single point, in our DFT code (177 atoms): 12 s on one H200.", "single points in HSE06, DD-PBE0, HISS, with the search for lower states, in our DFT code (177 atoms): 42 s on one H200.", "HSE06 relaxation and single point, in our DFT code (177 atoms): 24 s on one H200.", "single points in r²SCAN, HSE06, DD-PBE0, HISS, with the search for lower states, in our DFT code (177 atoms): 141 s on one H200.", "single points in HSE06, with the search for lower states, in our DFT code (177 atoms): 43 s on one H200."]}